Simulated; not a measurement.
{"formula": "Tl2InPaF8", "space_group": "I-4m2", "property": "effective masses", "method": {"name": "r²SCAN without spin–orbit coupling or phonons, as the bare bands' conductivity masses, averaged over each edge's carriers at 300 K", "program": "The DFT code and BoltzTraP2 26.3.1"}, "notes": ["A carrier's mass is the harmonic mean over directions.", "The distance to the next band is the least at one k-point, among the states within 0.1 eV of the edge.", "A density-of-states mass gives the effective density of states at 300 K, and can lie under the conductivity mass where a band isn't parabolic.", "In reality an actinide's 5f bands are much changed by spin–orbit coupling and by correlation, which are left out, so the figures for any edge that is made of them are only a rough guide.", "Coordinates of k are in the reciprocal axes of the conventional cell.", "The remaining notes are on the crystal's structure and ground state.", "Few compounds of Pa have been made, so a missing competing phase is likelier than usual.", "Where empty 5f levels set the gap, that in r²SCAN can be far narrower than a hybrid functional's, and we haven't tested it against measurement.", "With spin–orbit coupling a gap in r²SCAN is usually too narrow, so it needn't be nearer the real one than the gap without."], "caution": "Some of these results are doubtful; see the notes after them.", "values": {"electron_mass_mₑ": 41, "electron_masses_by_direction_mₑ": {"in the ab plane": 38, "along c": 49}, "electron_density_of_states_mass_mₑ": 31, "effective_density_of_conduction_states_at_300_K_per_cm3": 4.4e+21, "conduction_bottom_at": "zone-boundary point k = (0, 0, 1)", "distance_to_the_next_conduction_band_eV": 0.0, "hole_mass_mₑ": 5.4, "hole_masses_by_direction_mₑ": {"in the ab plane": 3.8, "along c": 34}, "hole_density_of_states_mass_mₑ": 6.5, "effective_density_of_valence_states_at_300_K_per_cm3": 4.2e+20, "valence_top_at": "zone-boundary point k = (0.5, 0.5, 0)", "distance_to_the_next_valence_band_eV": 1.13}, "structure": {"cell": {"a": 6.161, "c": 12.138}, "sites": [["Tl", "2a", 0, 0, 0], ["Tl", "2c", 0, 0.5, 0.25], ["In", "2b", 0, 0, 0.5], ["Pa", "2d", 0, 0.5, 0.75], ["F", "16j", 0.2068, 0.2913, 0.6443]], "relaxed_in": "r²SCAN", "starting_structure": "a calculated one from the Alexandria database"}, "ground_state": {"method": "r²SCAN", "program": "dft", "energy_above_hull_meV_per_atom": 47, "magnetic_order": "none"}, "notes_on_the_results": {"notes": ["With spin–orbit coupling the conduction bottom is at Γ, so the electrons' masses may differ from these."], "on_the_method": {"known_error": "We have no test on bands as narrow as its electrons' and holes', whose masses depend strongly on the functional, and whose real carriers often hop as small polarons."}}, "run_times": {"this_property": ["r²SCAN single point with band energies (12 atoms, 36 k-points, bands at 30 k-points): 8 s on 4 vCPUs (AMD EPYC).", "r²SCAN single point with band energies, 3 runs (12 atoms, 36 k-points): from 7 s (bands at 120 k-points) to 25 s (bands at 320 k-points) on 16 vCPUs, summing to 56 s.", "BoltzTraP2, band interpolation and Boltzmann transport (12 atoms, 8 bands, 110 irreducible k-points): 7 s on 4 vCPUs (AMD EPYC).", "Together these used 16 vCPU-minutes."]}}